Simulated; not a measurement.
{"formula": "C7H5FO3", "space_group": "P2_1/c", "property": "relaxed structure and formation energy", "method": {"name": "r²SCAN+rVV10", "program": "dft", "known_error": "On molecular and organic crystals with hydrogen in our tests, none with a Hubbard U, it put 14 formation energies 0.1 eV per atom below their measured enthalpies, and made volumes 5% too small, on average. Its competing phases and elements may have used any of our builds. Put on one zero, their energies agreed within 0.13 meV per atom in nine of ten, but about one magnetic run in fifty ended in another state."}, "notes": ["The hull is built from a list of measured and predicted phases of these elements, in the same method. Most of those were relaxed by a learned potential and then loosely by DFT, which in a few left the potential's cell as it was.", "The formation energy leaves out zero-point energy, which matters with so much hydrogen.", "The cohesive energy is relative to free atoms, and not to free molecules.", "An organic compound can lie far above the hull and still keep, since its bonds change only over high barriers.", "The groups are judged by their atoms' distances, and leave out bonds to metals.", "A label such as C1 counts that element's sites, in the structure's order.", "The formation energy is relative to graphite, H₂ molecules, O₂ molecules and F₂ molecules.", "Our list of phases has no other structure of this formula, so none was compared.", "In a crystal of molecules, the gap in r²SCAN+rVV10 was typically 35 to 45% narrower than by G₀W₀ in our tests."], "structure": {"cell": {"a": 5.207, "b": 5.088, "c": 22.699, "beta": 101.76}, "sites": [["C", "4e", 0.0645, 0.2315, 0.062], ["C", "4e", 0.0768, 0.0262, 0.1074], ["C", "4e", 0.0809, 0.6256, 0.1928], ["C", "4e", 0.1338, 0.1514, 0.3539], ["C", "4e", 0.1384, 0.1498, 0.8965], ["C", "4e", 0.2886, -0.0114, 0.1558], ["C", "4e", 0.2956, 0.7054, 0.6983], ["H", "4e", 0.0823, 0.4723, 0.2261], ["H", "4e", 0.2287, -0.0153, 0.5317], ["H", "4e", 0.3018, 0.0222, 0.3588], ["H", "4e", 0.3222, -0.0277, 0.9642], ["H", "4e", 0.4651, 0.7228, 0.7345], ["O", "4e", 0.1367, 0.7411, 0.9782], ["O", "4e", 0.2697, 0.1173, 0.5648], ["O", "4e", 0.3506, 0.1311, 0.9406], ["F", "4e", 0.4962, 0.1505, 0.1626]], "relaxed_in": "r²SCAN+rVV10", "before_relaxation": {"source": "a measured one from the Crystallography Open Database", "space_group": "P2_1/c", "cell": {"a": 5.315, "b": 5.212, "c": 22.983, "beta": 101.46}, "sites": [["C", "4e", 0.0457, 0.2359, 0.0611], ["C", "4e", 0.061, 0.0381, 0.1079], ["C", "4e", 0.0805, 0.6619, 0.1956], ["C", "4e", 0.1307, 0.1736, 0.35], ["C", "4e", 0.1412, 0.1389, 0.8938], ["C", "4e", 0.2705, 0.0165, 0.1555], ["C", "4e", 0.2834, 0.6663, 0.6993], ["H", "4e", 0.0879, 0.5335, 0.2252], ["H", "4e", 0.2133, 0.005, 0.5383], ["H", "4e", 0.2681, 0.0555, 0.3516], ["H", "4e", 0.3364, 0.043, 0.9544], ["H", "4e", 0.4273, 0.6748, 0.7312], ["O", "4e", 0.1521, 0.7462, 0.9784], ["O", "4e", 0.2431, 0.1151, 0.5634], ["O", "4e", 0.3525, 0.1392, 0.9373], ["F", "4e", 0.4711, 0.1806, 0.1608]]}}, "values": {"formation_energy_eV_per_atom": -0.541, "energy_above_hull_meV_per_atom": 215, "cohesive_energy_eV_per_atom": 5.23, "band_gap_eV": 2.97, "gap_is_direct": true, "least_direct_gap_eV": 2.97, "density_g_per_cm3": 1.76, "volume_Å3_per_atom": 9.2, "magnetic_order": "none", "covalent_groups_of_non_metals_per_formula_unit": {"C7H5FO3": 1}, "dimensions_of_bonding": 0, "is_polar": false, "nearest_neighbours_Å": {"H–O": 1.0, "C–H": 1.08, "C–O": 1.25, "C–F": 1.34, "C–C": 1.37}, "neighbours": {"C1": "2 O at 1.25 and 1.31 Å (122° apart) and 1 C at 1.46 Å", "C2": "3 C (1 at 1.40, 1 at 1.42 and 1 at 1.46 Å)", "C3, C4 and C7": "1 H at 1.08 to 1.09 Å and 2 C at 1.37 to 1.40 Å (C–C–C 118 to 121°)", "C5": "1 O at 1.33 Å and 2 C at 1.40 and 1.42 Å", "C6": "1 F at 1.34 Å and 2 C at 1.37 and 1.40 Å", "H1, H3 and H5": "1 C at 1.08 to 1.09 Å", "H2 and H4": "1 O at 1.00 Å, facing 1 O at 1.59 to 1.67 Å (O–H···O 150 to 175°)", "O1": "1 C at 1.25 Å", "O2 and O3": "1 H at 1.00 Å and 1 C at 1.31 to 1.33 Å", "F": "1 C at 1.34 Å"}, "lowest_mixture_of_other_formulas": [{"formula": "C", "share_of_atoms": 0.406}, {"formula": "(H3O)F", "space_group": "Pnma", "share_of_atoms": 0.312, "formation_energy_eV_per_atom": -1.363, "structure_is_from": "the Materials Project"}, {"formula": "H2O", "space_group": "R-3", "share_of_atoms": 0.188, "formation_energy_eV_per_atom": -1.067, "structure_is_from": "the Materials Project"}, {"formula": "CO2", "space_group": "Pa-3", "share_of_atoms": 0.094, "formation_energy_eV_per_atom": -1.384, "structure_is_from": "the Materials Project"}], "energy_above_that_mixture_meV_per_atom": 215}, "measured": ["The calculation began from the structure of COD 7208272 (Montis and Hursthouse, CrystEngComm, 2012, doi:10.1039/c2ce25336d)."], "notes_on_the_results": {"notes": ["DFT reaches this structure both by itself and after a learned potential has taken the relaxation's first steps. No distortion of lower symmetry was looked for, except any that an order of spins or orbitals brings, so the crystal may be unstable against one.", "Its volume ends 6% smaller than in the measured structure from which it began. The calculation leaves out thermal and zero-point expansion.", "The strongest bonds, judged by their lengths, form separate C₇H₅O₃F groups, and the shortest contact between those is H–O at 1.67 Å. Between atoms other than H it is O–O at 2.67 Å.", "No moments survive from a start with parallel spins.", "The band gap is direct, at the zone-boundary point k = (0.5, 0, 0). Here k is in the reciprocal axes of the conventional cell."]}, "run_times": {"relaxation_and_ground_state": ["The learned potential PET-MAD, first guess at the structure, which DFT may not use (64 atoms): 32 s on 4 vCPUs (Intel Xeon).", "r²SCAN+rVV10 single point, 2 runs (64 atoms, 18 k-points, spin-polarised): 9 to 15 s each on 16 vCPUs.", "r²SCAN+rVV10 relaxation, 5 runs (64 atoms): from 8 s (25 k-points, 2 steps) to 34 s (64 k-points, 2 steps) on 16 vCPUs, summing to 1.8 min.", "r²SCAN+rVV10 single point with band energies, 3 runs (64 atoms, 25 k-points): from 21 s (bands at 29 k-points) to 25 s (bands at 63 k-points) on 16 vCPUs (Intel Xeon), summing to 68 s.", "Together these used 55 vCPU-minutes."]}}